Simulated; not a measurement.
{"formula": "NaLiHgTe2", "space_group": "C2/m", "property": "effective masses", "method": {"name": "r²SCAN+rVV10 without spin–orbit coupling or phonons, as the bare bands' conductivity masses, averaged over each edge's carriers at 300 K", "program": "The DFT code and BoltzTraP2 26.3.1", "known_error": "In our tests against HSE06 with spin–orbit coupling, r²SCAN's mean masses were 8% off for the electrons of 12 semiconductors and 13% off for the holes of nine, which were mostly too light."}, "notes": ["A carrier's mass is the harmonic mean over directions.", "The distance to the next band is the least at one k-point, among the states within 0.1 eV of the edge.", "Spin–orbit coupling on its heavy atoms can change the masses markedly.", "Coordinates of k are in the reciprocal axes of the conventional cell.", "The remaining notes are on the crystal's structure and ground state.", "Without spin–orbit coupling, a narrow gap in r²SCAN+rVV10 of a compound of Sb, Te, Hg or Tl can be too wide as well as too narrow.", "With spin–orbit coupling a gap in r²SCAN+rVV10 is usually too narrow, so it needn't be nearer the real one than the gap without."], "values": {"electron_mass_mₑ": 0.24, "electron_masses_by_direction_mₑ": {"along b": 0.18, "at 13° from c": 0.2, "at 13° from the normal to the bc plane": 0.5}, "electron_density_of_states_mass_mₑ": 0.25, "effective_density_of_conduction_states_at_300_K_per_cm3": 3.2e+18, "conduction_bottom_at": "zone-boundary point k = (1, 0, −0.5)", "distance_to_the_next_conduction_band_eV": 0.86, "hole_mass_mₑ": 0.44, "hole_masses_by_direction_mₑ": {"at 12° from a": 0.18, "at 12° from the normal to the ab plane": 1.3, "along b": 2.5}, "hole_density_of_states_mass_mₑ": 0.81, "effective_density_of_valence_states_at_300_K_per_cm3": 1.8e+19, "valence_top_at": "Γ", "distance_to_the_next_valence_band_eV": 0.16}, "structure": {"cell": {"a": 15.01, "b": 4.562, "c": 10.875, "beta": 128.09}, "sites": [["Na", "4i", 0.2233, 0, 0.1402], ["Li", "4i", 0.3595, 0, 0.5759], ["Hg", "4i", 0.0445, 0, 0.7034], ["Te", "4i", 0.1823, 0, 0.6003], ["Te", "4i", 0.4324, 0, 0.1244]], "relaxed_in": "r²SCAN+rVV10", "starting_structure": "a calculated one from the Alexandria database"}, "ground_state": {"method": "r²SCAN+rVV10", "program": "dft", "energy_above_hull_meV_per_atom": 40, "magnetic_order": "none"}, "run_times": {"this_property": ["r²SCAN+rVV10 single point with band energies, 6 runs (10 atoms, 40 k-points): from 11 s (bands at 209 k-points) to 18 s (bands at 320 k-points) on 16 vCPUs, summing to 93 s.", "BoltzTraP2, band interpolation and Boltzmann transport (10 atoms, 4 bands, 636 irreducible k-points): 23 s on 4 vCPUs (AMD EPYC).", "Together these used 26 vCPU-minutes."]}}